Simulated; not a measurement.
{"formula": "K2HoErTe4", "space_group": "P2/m", "property": "relaxed structure and formation energy", "method": {"name": "r²SCAN+rVV10", "program": "our DFT code"}, "notes": ["A learned potential took the relaxation's first steps, and DFT finished it. No distortion of lower symmetry was looked for, except any that an order of spins or orbitals brings, so the crystal may be unstable against one.", "The values with spin–orbit coupling rest on a further run, with no atom moved. All the others leave it out. In our tests on six compounds, our DFT code and VASP differed by 0.01 eV per atom on average in the coupling's effect on the formation energy.", "The hull is built from a list of measured and predicted phases of these elements, in the same method. Most of those were relaxed by a learned potential and then loosely by DFT, which in a few left the potential's cell as it was.", "A label such as K1 counts that element's sites, in the structure's order.", "The formation energy is relative to bcc K, hcp Ho (taken without spin, though weak 5d moments would lower that metal by about 20 meV per atom in r²SCAN with 4f frozen), hcp Er (taken without spin, though weak 5d moments would lower that metal by about 20 meV per atom in r²SCAN with 4f frozen) and trigonal Te.", "Our list of phases has no other structure of this formula, so none was compared.", "Ho and Er are calculated as trivalent, with their 4f electrons held in the core, so those moments and levels are left out. Their PAW files are pslibrary's, regenerated with an added f projector that was set by agreement with VASP.", "Holding 4f in the core leaves false steps in formation energy from one lanthanide to the next. The energy above the hull mostly cancels these steps. A frozen 4f shell overstates the lanthanides' contraction. In our r²SCAN tests against measured cells, insulators' volumes were typically 2% too large with Pr or Nd and 1 to 2% too small with Dy to Tm, against 0.5% too large with Y, La or Lu.", "The gap in r²SCAN+rVV10 is typically 20 to 30% too narrow, by our tests.", "With spin–orbit coupling a gap in r²SCAN+rVV10 is usually too narrow, so it needn't be nearer the real one than the gap without.", "Its values with spin–orbit coupling are our DFT code's without it, plus the changes that VASP finds in r²SCAN, since our DFT code can't add it with our PAW files that hold 4f electrons in the core."], "values": {"formation_energy_eV_per_atom": -1.643, "energy_above_hull_meV_per_atom": 0, "band_gap_eV": 1.57, "gap_is_direct": true, "least_direct_gap_eV": 1.57, "density_g_per_cm3": 5.56, "volume_Å3_per_atom": 34.36, "magnetic_order_without_4f_moments": "none", "formation_energy_with_spin_orbit_eV_per_atom": -1.628, "band_gap_with_spin_orbit_eV": 1.26, "least_direct_gap_with_spin_orbit_eV": 1.26, "dimensions_of_bonding": 3, "is_polar": false, "nearest_neighbours_Å": {"Er–Te": 3.07, "Ho–Te": 3.07, "K–Te": 3.47}, "neighbours": {"K1": "6 Te (4 at 3.47 and 2 at 3.48 Å) [KTe₆ octahedron, angles 79 to 101°]", "K2": "6 Te at 3.47 Å [KTe₆ octahedron, angles 79 to 101°]", "Ho": "6 Te at 3.07 Å [HoTe₆ octahedron]", "Er": "6 Te at 3.07 Å [ErTe₆ octahedron]", "Te1": "1 Er at 3.07 Å, 2 Ho at 3.07 Å and 3 K (2 at 3.47 and 1 at 3.48 Å)", "Te2": "2 Er at 3.07 Å, 1 Ho at 3.07 Å and 3 K at 3.47 Å"}, "lowest_mixture_of_other_formulas": [{"formula": "KErTe2", "space_group": "R-3m", "share_of_atoms": 0.5, "formation_energy_eV_per_atom": -1.638, "structure_is_from": "the Materials Project"}, {"formula": "KHoTe2", "space_group": "R-3m", "share_of_atoms": 0.5, "formation_energy_eV_per_atom": -1.648, "structure_is_by_analogy": true}], "energy_above_that_mixture_meV_per_atom": 0}, "structure": {"cell": {"a": 7.67, "b": 4.427, "c": 8.491, "beta": 107.54}, "sites": [["K", "1a", 0, 0, 0], ["K", "1e", 0.5, 0.5, 0], ["Ho", "1f", 0, 0.5, 0.5], ["Er", "1g", 0.5, 0, 0.5], ["Te", "2m", 0.2377, 0, 0.7102], ["Te", "2n", 0.2641, 0.5, 0.2902]], "relaxed_in": "r²SCAN+rVV10", "before_relaxation": {"source": "a calculated one from the Alexandria database", "space_group": "P2/m", "cell": {"a": 7.748, "b": 4.475, "c": 8.635, "beta": 107.39}, "sites": [["K", "1a", 0, 0, 0], ["K", "1e", 0.5, 0.5, 0], ["Ho", "1f", 0, 0.5, 0.5], ["Er", "1g", 0.5, 0, 0.5], ["Te", "2m", 0.2365, 0, 0.7074], ["Te", "2n", 0.2652, 0.5, 0.293]]}}, "notes_on_the_results": {"notes": ["Through its 6 Te, Ho shares edges with 2 Ho and 4 Er. Through its 6 Te, Er shares edges with 4 Ho and 2 Er. That count leaves out K.", "No moments survive from a start with parallel spins.", "The band gap is direct, at Γ. The conduction bands are as low at the zone-boundary point k = (0.5, 0.5, −0.5), to within 0.01 eV. Here k is in the reciprocal axes of the conventional cell.", "In VASP's r²SCAN, the gap with spin–orbit coupling is 1.30 eV, against 1.61 eV without it. Its band edges weren't searched for again with spin–orbit coupling, so its gap with that may be too wide."], "on_the_method": {"known_error": "On compounds with a large volume per atom in our tests, it missed measured formation enthalpies by 0.06 eV per atom and volumes by 1.7% on average. Its competing phases and elements may have used any of our builds. Put on one zero, their energies agreed within 0.13 meV per atom in nine of ten, but about one magnetic run in fifty ended in another state."}}, "run_times": {"relaxation_and_ground_state": ["The learned potential PET-OMat, first guess at the structure, which DFT may not use (8 atoms): 12 s on 4 vCPUs (AMD EPYC).", "Our DFT code, r²SCAN+rVV10 single point, 2 runs (8 atoms): 20 s (140 k-points) and 25 s (32 k-points, spin-polarised) on 4 vCPUs (Intel Xeon).", "Our DFT code, r²SCAN+rVV10 relaxation (8 atoms, 32 k-points, 5 steps): 29 s on 4 vCPUs (Intel Xeon).", "Our DFT code, r²SCAN+rVV10 single point with band energies (8 atoms, 36 k-points, bands at 96 k-points): 10 s on 16 vCPUs (Intel Xeon).", "Our DFT code, r²SCAN+rVV10 single point with band energies (8 atoms, 36 k-points, bands at 21 k-points): 17 s on 4 vCPUs (Intel Xeon)."]}}